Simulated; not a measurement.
{"formula": "Cu2Mn2O7", "space_group": "Fdd2", "property": "magnetic ground state among collinear orders", "method": {"name": "r²SCAN+U (U = 3 eV on Cu and 1.7 eV on Mn)", "program": "dft", "known_error": "On oxides and halides with a U in our tests, it told rightly whether a magnet has a net moment or is an antiferromagnet in 158 of 184, missed measured ordered moments by 0.3 μB on average, and gave an order to 10 of 11 that really have none. Its competing phases and elements may have used one too. Put on one zero, their energies agreed within 0.13 meV per atom in nine of ten, but about one magnetic run in fifty ended in another state."}, "notes": ["The moments are spins alone, and a site's is that within a sphere whose radius is about 0.4 of its atom's shortest bond.", "A label such as O2 counts that element's sites, in the structure's order.", "In our tests on ten oxides and oxychlorides of divalent Cu, the gap in r²SCAN with a U missed measured ones by 0.4 eV on average, and was from 1.0 too narrow to 0.4 too wide.", "Where Cu is beyond divalent, the gap and the moments can be false: r²SCAN with a U gave both to LaCuO₃, whose films are paramagnetic metals (Wang et al., arXiv:2504.07369, 2025)."], "caution": "Some of these results are doubtful; see the notes after them.", "structure": {"cell": {"a": 7.986, "b": 20.186, "c": 6.444}, "sites": [["Cu", "16b", 0.0953, 0.0805, 0], ["Mn", "16b", 0.1004, 0.3027, 0.7388], ["O", "8a", 0, 0, 0.3797], ["O", "16b", 0.0692, 0.2424, 0.2692], ["O", "16b", 0.0893, 0.3554, 0.5285], ["O", "16b", 0.0664, 0.0861, 0.7019]], "relaxed_in": "r²SCAN+U (U = 3 eV on Cu and 1.7 eV on Mn)", "starting_structure": "a guess, made by putting other elements into another crystal's structure, and relaxing or resizing it with learned potentials"}, "values": {"magnetic_order": "ferrimagnetic", "kind_of_order_is_decided_in_this_method": true, "net_moment_μB_per_formula_unit": 2.0, "magnetisation_T": 0.18, "site_moments_μB": {"Cu": -0.66, "Mn": 1.55, "O2": -0.09, "O3": -0.13}, "list_of_orders": [{"order": "the ground state's order (spins opposed in none of the Cu–Cu pairs at 3.14 Å, all of the Cu–Mn pairs at 3.17 Å, all at 3.38 Å, all at 3.43 Å and all at 3.81 Å)", "energy_meV_per_magnetic_atom": -76}, {"order": "spins opposed in half of the Cu–Cu pairs at 3.14 Å, half of the Cu–Mn pairs at 3.17 Å, all at 3.38 Å, all at 3.43 Å and half at 3.81 Å", "energy_meV_per_magnetic_atom": -71}, {"order": "spins opposed in 3/4 of the Cu–Cu pairs at 3.14 Å, half of the Cu–Mn pairs at 3.17 Å, 1/4 at 3.38 Å, 3/4 at 3.43 Å and all at 3.81 Å", "energy_meV_per_magnetic_atom": -65}, {"order": "parallel spins", "energy_meV_per_magnetic_atom": 0}]}, "ground_state": {"method": "r²SCAN+U", "program": "dft", "energy_above_hull_meV_per_atom": 228}, "notes_on_the_results": {"notes": ["By their coarse meshes of k-points, the list's energies can be several meV off.", "Spins are parallel out to 3.20 Å, and opposed in all of the Cu–Mn pairs at 3.22 Å and in all at 3.37 Å. The pairs that O bridges at over 140° are Cu–O–Mn at 3.37 Å (143°), all opposed.", "This is the lowest state found from 50 collinear starts. The list's distances and energies, per Cu or Mn atom, are from rougher runs with fewer k-points, on the structure relaxed from parallel spins. With the two compared states relaxed and with the full k-points, this state lies 88 meV per Cu or Mn atom below parallel spins. The list leaves out further states, from −61 up.", "By our own fit to the orders' energies, the couplings compete. So a non-collinear order, which this search leaves out, may be lower.", "The electrons with a U may settle in several states, and this is the lowest that a search found in this cell."]}}